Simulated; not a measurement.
{"formula": "Mn4Si7", "space_group": "P-4c2", "property": "orbital make-up of the electronic states", "method": {"name": "r²SCAN, with Löwdin's projections of the states", "program": "our DFT code", "known_error": "In our tests on 61 crystals, our DFT code and VASP agreed within 0.05 eV on a centre and 1 point on a share nine times in ten, but another choice of orbitals often changes a share by 10 to 60% of itself, and typically moves a centre by 0.1 eV, or by 0.3 for an early metal's d and 0.7 for a metal's p."}, "notes": ["Our DFT code projects the states on free atoms' orbitals, made orthogonal by Löwdin's method, and our own script averages over energy, so counts and shares are approximate.", "A shell's centre is the mean energy of the middle 80% of its filled states, over all its element's atoms, and its marks are the means around their 10% and 90% points. Its count includes its share of the bonds, so a formally empty shell has one too.", "Energies are from the valence-band top, and states are counted down to −12 eV, or −17 for Si 3p. A shell may have gaps between its marks, so its centre is a mean and needn't be a level. Weight in a distant band can pull a mark far out, and the centre too.", "The shares of the highest filled and the lowest empty state are means over any states that are degenerate with them. Those within 0.3 eV can differ, since a flatter band nearby can outweigh that state.", "The rest of the states lies in shells that aren't named, such as most elements' outer s, or in no orbital, as between the atoms. Most metals' empty p shells aren't projected on, so their neighbours' counts and shares take in part of that weight.", "The remaining notes are on the crystal's structure and ground state.", "A real form can lie above another if it is made at high pressure or temperature. DFT can also misrank two forms, as r²SCAN puts rutile above anatase, and hcp Co above bcc.", "In an intermetallic compound, boride, carbide or silicide of a transition metal, the gap in r²SCAN can be too wide as well as too narrow.", "r²SCAN can choose the wrong magnetic order, or give one to a crystal that really has none."], "values": {"filled_shells": {"Mn 3d": {"electrons_per_atom": 6.3, "centre_eV": -1.86, "lower_mark_eV": -4.7, "upper_mark_eV": -0.3}, "Si 3p": {"electrons_per_atom": 2.7, "centre_eV": -4.81, "lower_mark_eV": -10.2, "upper_mark_eV": -1.7}}, "shares_within_0.3_eV_of_the_valence_band_top_percent": {"Mn 3d": 90, "Si 3p": 6, "the rest": 4}, "shares_within_0.3_eV_of_the_conduction_band_bottom_percent": {"Mn 3d": 76, "Si 3p": 16, "the rest": 7}, "shares_of_the_highest_filled_state_percent": {"Mn 3d": 90, "Si 3p": 6, "the rest": 4}, "shares_of_the_lowest_empty_state_percent": {"Mn 3d": 77, "Si 3p": 15, "the rest": 8}}, "structure": {"cell": {"a": 5.463, "c": 17.194}, "sites": [["Mn", "2a", 0, 0, 0.25], ["Mn", "2c", 0, 0, 0], ["Mn", "4h", 0.5, 0.5, 0.1302], ["Mn", "4i", 0, 0.5, 0.0651], ["Mn", "4i", 0, 0.5, 0.3086], ["Si", "4e", 0.3339, 0.3339, 0.25], ["Si", "8j", 0.1593, 0.3219, 0.6827], ["Si", "8j", 0.1561, 0.1977, 0.3868], ["Si", "8j", 0.2281, 0.3462, 0.9604]], "relaxed_in": "r²SCAN", "starting_structure": "a measured one from the Crystallography Open Database"}, "ground_state": {"method": "r²SCAN", "program": "our DFT code", "energy_above_hull_meV_per_atom": 18, "magnetic_order": "ferrimagnetic"}, "notes_on_the_results": {"notes": ["The remaining notes are on the crystal's structure and ground state.", "The crystal lies 18 meV per atom above another structure of this formula, one from our own calculations in space group C2/m."]}, "run_times": {"this_property": ["Our DFT code, r²SCAN single point with density of states (44 atoms, 75 k-points, 400-point k-mesh for the density of states, spin-polarised): 12 min on 16 vCPUs (AMD EPYC)."]}}